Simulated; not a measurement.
{"formula": "Ba2Sr3InAl5", "space_group": "P-6m2", "property": "relaxed structure and formation energy", "method": {"name": "r²SCAN", "program": "dft", "known_error": "On alloys and other crystals with few anions or none in our tests, it missed measured formation enthalpies by 0.05 eV per atom and volumes by 1.5% on average. Its competing phases and elements may have used any of our builds. Put on one zero, their energies agreed within 0.13 meV per atom in nine of ten, but about one magnetic run in fifty ended in another state."}, "notes": ["A learned potential took the relaxation's first steps, and DFT finished it. No distortion of lower symmetry was looked for, except any that an order of spins or orbitals brings, so the crystal may be unstable against one.", "The hull is built from a list of measured and predicted phases of these elements, in the same method. Most of those were relaxed by a learned potential and then loosely by DFT, which in a few left the potential's cell as it was.", "The states at the Fermi level are averaged over about 0.1 eV.", "A label such as Sr1 counts that element's sites, in the structure's order."], "values": {"formation_energy_eV_per_atom": -0.329, "energy_above_hull_meV_per_atom": 24, "cohesive_energy_eV_per_atom": 3.04, "band_gap_eV": 0.0, "states_at_fermi_level_per_eV_per_atom": 0.65, "unenhanced_sommerfeld_coefficient_mJ_per_K2_per_mol_of_atoms": 1.53, "density_g_per_cm3": 3.83, "volume_Å3_per_atom": 31.02, "magnetic_order": "none", "dimensions_of_bonding": 3, "is_polar": false, "nearest_neighbours_Å": {"Al–Al": 2.72, "Sr–Al": 3.45, "Ba–Al": 3.48, "Sr–In": 3.48}, "neighbours": {"Ba": "9 Al (3 at 3.48 and 6 at 3.55 Å), 1 In at 3.56 Å, 1 Ba at 3.73 Å and 3 Sr at 3.76 Å", "Sr1": "2 Al at 3.45 Å, 3 In at 3.48 Å and 6 Sr at 4.08 Å", "Sr2": "6 Al (3 at 3.66 and 3 at 3.72 Å), 3 Ba at 3.76 Å, 3 In at 4.08 Å and 4 Sr (3 at 4.08 and 1 at 4.28 Å)", "In": "9 Sr (3 at 3.48 and 6 at 4.08 Å) and 2 Ba at 3.56 Å", "Al1": "3 Al at 2.72 Å, 4 Sr (1 at 3.45 and 3 at 3.72 Å) and 3 Ba at 3.48 Å", "Al2": "6 Al (2 at 2.72, 2 at 2.80 and 2 at 3.22 Å), 4 Ba at 3.55 Å and 2 Sr at 3.66 Å [distorted icosahedron]"}, "lowest_mixture_of_other_formulas": [{"formula": "Sr5InAl5", "space_group": "P-6m2", "share_of_atoms": 0.5, "formation_energy_eV_per_atom": -0.343, "structure_is_from": "OQMD"}, {"formula": "Ba4SrInAl5", "space_group": "P-6m2", "share_of_atoms": 0.5, "formation_energy_eV_per_atom": -0.356, "structure_is_from": "OQMD"}], "energy_above_that_mixture_meV_per_atom": 21}, "structure": {"cell": {"a": 6.024, "c": 10.857}, "sites": [["Ba", "2g", 0, 0, 0.328], ["Sr", "1c", "1/3", "2/3", 0], ["Sr", "2i", "2/3", "1/3", 0.1973], ["In", "1a", 0, 0, 0], ["Al", "2h", "1/3", "2/3", 0.3176], ["Al", "3k", 0.5117, 0.4883, 0.5]], "relaxed_in": "r²SCAN", "before_relaxation": {"source": "a calculated one from the Open Quantum Materials Database", "space_group": "P-6m2", "cell": {"a": 6.018, "c": 10.866}, "sites": [["Ba", "2g", 0, 0, 0.3278], ["Sr", "1c", "1/3", "2/3", 0], ["Sr", "2i", "2/3", "1/3", 0.1973], ["In", "1a", 0, 0, 0], ["Al", "2h", "1/3", "2/3", 0.3142], ["Al", "3k", 0.511, 0.489, 0.5]]}}, "notes_on_the_results": {"notes": ["The formation energy is relative to bcc Ba, fcc Sr (ferromagnetic in r²SCAN, unlike the real metal; the moments lower that metal by about 8 meV per Sr atom), tetragonal In and fcc Al.", "The crystal lies 24 meV per atom above another structure of this formula, one from OQMD in space group P-6m2 too but with its atoms arranged differently. That structure has a formation energy of −0.352 eV per atom and 30.6 Å³ per atom, and is listed with 11 atoms in its primitive cell. On its own mesh of k-points, that structure's gap is zero in r²SCAN.", "No lower state came from starting with parallel or opposed spins. The first, coarse run had moments, which died in the relaxation."]}, "run_times": {"relaxation_and_ground_state": ["The learned potential PET-MAD, first guess at the structure, which DFT may not use (11 atoms): 10 s on 4 vCPUs (AMD EPYC).", "r²SCAN single point, 5 runs (11 atoms): from 10 s (144 k-points, light settings) to 22 s (144 k-points, spin-polarised, light settings) on 4 vCPUs (AMD EPYC), summing to 82 s.", "r²SCAN single point, 3 runs (22 atoms, 72 k-points, spin-polarised, light settings): 10 to 38 s each on 16 vCPUs, summing to 82 s.", "r²SCAN relaxation, 2 runs (11 atoms, 144 k-points, spin-polarised, 5 steps): 10 to 37 s each on 16 vCPUs.", "r²SCAN single point with band energies (11 atoms, 196 k-points, bands at 84 k-points): 21 s on 16 vCPUs (Intel Xeon).", "Together these used 46 vCPU-minutes."]}}